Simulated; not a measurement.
{"material": "amorphous SiO₂/largely crystalline HfO₂ with an oxide layer of 75% Sr and 25% Ba", "family": "dipole layers between amorphous silica and largely crystalline hafnia", "design": {"dopant": "Ba", "codopant": "Sr", "share": 75}, "added_cations_1e14_per_cm2": {"Ba": 1.81, "Sr": 5.44}, "method": "Learned potentials made this structure. NEP89 quenched the two films, and PET-MAD relaxed them, and then, with every mass set to 25 u, melted the middle of the stack at 5000 K, held it at 3200 K for 4.5 ps, cooled it to 1400 K in 9 ps and then to 100 K, and relaxed it. r²SCAN at 500 eV (PAW, Γ point, dipole correction) then relaxed it for up to 12 steps, towards 0.12 eV/Å. Atoms tagged 0 stayed where the potentials put them, and those tagged 2 moved as one body. The undoped stacks' and crystalline oxides' values were calculated beforehand in the DFT code, with the same PAW files. A threshold shift is the vacuum step of a blank, which is the same stack with a layer of HfO₂, less this stack's.", "check_against_measurements": "This method missed its check: for six elements, differences between mean shifts were 0.32 V off, where 0.25 was allowed and predicting no change gives 0.44. That supports a large change's direction, and not its size. The other quantities are unchecked. No measured shift was compared for Ba. Measured with Sr alone, in other stacks: the most negative of five caps of unknown dose (Kirsch et al., Applied Physics Letters, 2008), whose shifts were 0.25 to 0.6 V in size (Sivasubramani et al., VLSI Symposium 2007).", "limits": "There is no silicon channel, gate metal or fixed charge, and the layer was put at the interface by hand. The potentials have no explicit long-range electrostatics. PET-MAD's energies favour large dipoles more than r²SCAN's do, so it probably exaggerates differences between layers. The slab's free faces can set its gap. The melt's height is fixed by an assumed volume for each oxide, which the added thickness mostly repeats.", "note": "This is one small glass. Its step scatters from glass to glass by 0.6 to 1.2 V, depending on the layer, so only the mean of many is a prediction. A state's shares are as the DFT code divides it among the atoms, and another division would give other shares.", "zero_of_the_shifts": "The blank only adds HfO₂ to HfO₂, which should shift nothing, yet its vacuum step lies 0.26 ± 0.05 V from that of the stack with no layer, for an unknown cause. So the zero of these shifts is unsure by about that much, and those from the blank were mostly more negative than the measured ones.", "threshold_shift_of_all_cells_V": {"mean": -1.08, "standard_error": 0.088, "cells": 127, "mean_from_the_stack_with_no_layer": -0.823}, "r2SCAN": {"vacuum_step_hafnia_less_silica_eV": 0.242, "slab_gap_eV": 3.808, "highest_filled_state_shares": {"O": 0.96, "Si": 0.0, "Hf": 0.04, "Ba": 0.0, "Sr": 0.0}, "lowest_empty_state_shares": {"O": 0.68, "Si": 0.26, "Hf": 0.01, "Ba": 0.02, "Sr": 0.04}, "threshold_shift_V": -1.834, "largest_force_left_eV_per_angstrom": 0.065, "dopants": {"Ba": {"effective_coordination_number": 5.71, "oxygen_bond_angstrom": 2.679, "share_of_its_oxygens_on_Si": 0.67, "share_of_its_oxygens_on_Hf": 0.42}, "Sr": {"effective_coordination_number": 5.44, "oxygen_bond_angstrom": 2.536, "share_of_its_oxygens_on_Si": 0.38, "share_of_its_oxygens_on_Hf": 0.72}}, "Si_O_Si_bridges": 43, "oxygens_on_one_Si": 10, "O_O_bonds": 0}, "structure_from_the_learned_potentials": {"cell_angstrom": [10.5, 10.5, 29.0], "elements": "O O O Si O O Si O O Si Si Si O O Si Si O Si O Si O Si Si Si O O Si O Si O O O Si Si O O Si O O Si O O Si O O O O O O O O O O Si O Si Si O O Si O O O O O O O O Si O O O O O O O Hf Hf Hf Hf Hf Hf O Hf O Hf O O O O Hf O Hf O O O Hf O O Hf O O O O O O Hf Hf O O O O Hf Hf O O O O O O O O O O Hf O O O O O Hf Hf Hf Hf O Hf O Hf O O O O O Hf Ba O Sr O Sr O Sr Sr O O O Sr Ba Sr O O", "tags": "1001000010000011101111011111001000101000010000101111001100011000011101012112222121111112122211222211221111112121212121112122212122112222121212211111111111111111", "positions_angstrom": [[2.544, 4.784, 11.415], [1.394, 6.51, 7.385], [8.62, 4.161, 5.128], [9.917, 7.579, 10.999], [8.257, 10.079, 8.667], [5.277, 7.773, 5.6], [3.845, 8.242, 6.167], [9.301, 0.424, 6.566], [5.002, 8.414, 10.129], [4.896, 7.31, 8.878], [1.675, 0.043, 8.753], [8.517, 4.153, 8.256], [9.757, 8.275, 7.299], [2.667, 0.768, 7.716], [8.042, 10.183, 10.243], [1.547, 3.663, 11.948], [0.965, 3.661, 13.464], [6.628, 7.547, 6.453], [4.332, 6.054, 9.778], [3.223, 1.163, 10.922], [3.971, 2.034, 9.806], [6.988, 9.362, 14.073], [4.367, 3.67, 6.17], [5.339, 9.478, 11.319], [0.221, 3.579, 16.012], [0.196, 3.848, 11.005], [9.272, 4.615, 11.007], [8.37, 10.149, 13.732], [2.022, 5.938, 6.002], [6.277, 7.185, 8.02], [6.488, 10.306, 10.551], [3.202, 4.806, 6.036], [3.911, 0.792, 6.706], [8.727, 9.536, 7.217], [6.469, 2.568, 9.701], [3.847, 7.892, 7.771], [1.575, 3.594, 15.074], [3.892, 2.138, 5.748], [4.679, 3.568, 7.76], [0.535, 7.675, 8.106], [0.061, 2.708, 6.296], [8.2, 3.623, 11.738], [7.195, 4.681, 5.798], [7.486, 8.92, 6.386], [1.434, 8.998, 8.349], [0.747, 5.16, 5.286], [4.164, 0.074, 11.673], [3.81, 9.864, 5.925], [10.467, 7.156, 9.538], [2.289, 2.168, 11.826], [4.974, 5.099, 12.275], [6.333, 2.094, 12.482], [7.202, 4.192, 7.336], [10.064, 4.243, 5.947], [9.304, 6.151, 11.641], [3.843, 5.825, 11.406], [5.148, 2.332, 8.688], [7.341, 6.294, 5.737], [0.371, 0.977, 8.552], [7.221, 2.308, 11.198], [2.063, 0.168, 10.304], [2.702, 7.331, 5.413], [9.688, 4.899, 7.399], [8.979, 2.593, 8.372], [5.714, 4.137, 5.32], [0.504, 8.16, 11.983], [3.295, 7.191, 12.087], [8.493, 4.922, 9.632], [9.943, 1.676, 7.421], [6.004, 8.969, 12.728], [5.21, 1.019, 7.702], [8.483, 1.138, 10.914], [9.935, 0.877, 23.872], [1.005, 5.432, 17.866], [0.092, 2.443, 19.004], [1.186, 3.27, 21.856], [2.938, 4.687, 22.338], [1.186, 2.025, 23.444], [8.191, 7.269, 23.447], [9.948, 4.051, 17.94], [6.438, 4.688, 22.337], [9.711, 0.791, 17.952], [6.249, 2.061, 16.026], [6.738, 3.723, 17.187], [1.339, 0.332, 18.264], [1.274, 8.918, 19.254], [5.702, 7.42, 19.114], [8.197, 8.519, 21.865], [4.941, 4.16, 18.095], [1.187, 5.798, 22.057], [9.938, 9.933, 22.35], [1.189, 8.519, 21.864], [1.474, 1.394, 20.006], [8.596, 2.479, 17.351], [9.941, 8.566, 23.827], [2.937, 8.568, 23.82], [8.187, 2.022, 23.442], [2.935, 3.32, 23.812], [3.21, 2.139, 19.617], [6.34, 0.455, 17.244], [9.936, 3.318, 23.818], [4.686, 0.549, 22.054], [10.314, 10.283, 20.051], [6.055, 4.738, 20.222], [6.267, 9.972, 20.252], [2.828, 10.02, 20.244], [4.398, 5.904, 19.171], [2.056, 6.634, 16.346], [4.689, 5.802, 22.049], [6.497, 4.612, 15.452], [6.434, 3.319, 23.808], [2.804, 7.421, 19.631], [2.935, 9.936, 22.346], [2.021, 7.927, 13.518], [2.942, 6.125, 23.866], [6.238, 1.93, 18.677], [8.189, 0.546, 22.058], [10.048, 4.829, 20.093], [10.246, 0.485, 16.12], [2.979, 4.82, 20.212], [2.936, 0.879, 23.868], [8.213, 5.041, 17.837], [1.185, 0.547, 22.059], [4.684, 3.275, 21.854], [6.436, 9.936, 22.346], [4.754, 9.819, 17.759], [6.438, 6.125, 23.865], [6.109, 10.02, 15.287], [8.193, 3.27, 21.856], [8.189, 5.798, 22.054], [4.707, 9.094, 19.679], [4.978, 2.963, 19.765], [4.685, 2.025, 23.438], [4.69, 7.272, 23.444], [9.938, 6.123, 23.87], [9.938, 4.685, 22.342], [8.09, 10.087, 17.611], [1.189, 7.27, 23.448], [0.73, 7.064, 14.771], [6.44, 8.567, 23.818], [1.227, 8.324, 17.307], [4.688, 8.524, 21.862], [6.434, 0.879, 23.866], [1.193, 5.928, 19.808], [7.04, 5.874, 13.293], [2.463, 4.922, 15.276], [4.78, 3.124, 14.205], [1.584, 9.787, 13.837], [9.632, 8.674, 15.666], [8.834, 8.876, 10.885], [0.068, 0.044, 12.294], [5.374, 7.747, 16.282], [7.394, 7.906, 14.703], [3.778, 6.392, 17.375], [3.237, 7.867, 15.152], [2.297, 0.058, 16.033], [8.662, 2.105, 14.72], [8.098, 6.798, 19.771], [10.46, 7.476, 19.646], [2.546, 2.312, 15.12]]}, "structure_after_r2SCAN": {"cell_angstrom": [10.5, 10.5, 29.0], "elements": "O O O Si O O Si O O Si Si Si O O Si Si O Si O Si O Si Si Si O O Si O Si O O O Si Si O O Si O O Si O O Si O O O O O O O O O O Si O Si Si O O Si O O O O O O O O Si O O O O O O O Hf Hf Hf Hf Hf Hf O Hf O Hf O O O O Hf O Hf O O O Hf O O Hf O O O O O O Hf Hf O O O O Hf Hf O O O O O O O O O O Hf O O O O O Hf Hf Hf Hf O Hf O Hf O O O O O Hf Ba O Sr O Sr O Sr Sr O O O Sr Ba Sr O O", "tags": "1001000010000011101111011111001000101000010000101111001100011000011101012112222121111112122211222211221111112121212121112122212122112222121212211111111111111111", "positions_angstrom": [[2.515, 4.762, 11.153], [1.394, 6.51, 7.385], [8.62, 4.161, 5.128], [9.875, 7.604, 10.945], [8.257, 10.079, 8.667], [5.277, 7.773, 5.6], [3.845, 8.242, 6.167], [9.301, 0.424, 6.566], [5.003, 8.411, 10.094], [4.896, 7.31, 8.878], [1.675, 0.043, 8.753], [8.517, 4.153, 8.256], [9.757, 8.275, 7.299], [2.667, 0.768, 7.716], [7.999, 10.168, 10.234], [1.511, 3.684, 11.741], [0.883, 3.76, 13.223], [6.628, 7.547, 6.453], [4.378, 6.003, 9.678], [3.221, 1.159, 10.908], [3.989, 2.023, 9.803], [7.055, 9.429, 13.898], [4.367, 3.67, 6.17], [5.331, 9.495, 11.257], [0.194, 3.726, 15.72], [0.172, 3.842, 10.78], [9.27, 4.628, 10.947], [8.401, 10.207, 13.463], [2.022, 5.938, 6.002], [6.277, 7.185, 8.02], [6.435, 10.354, 10.461], [3.202, 4.806, 6.036], [3.911, 0.792, 6.706], [8.727, 9.536, 7.217], [6.486, 2.598, 9.646], [3.847, 7.892, 7.771], [1.542, 3.693, 14.806], [3.892, 2.138, 5.748], [4.679, 3.568, 7.76], [0.535, 7.675, 8.106], [0.061, 2.708, 6.296], [8.225, 3.614, 11.687], [7.195, 4.681, 5.798], [7.486, 8.92, 6.386], [1.434, 8.998, 8.349], [0.747, 5.16, 5.286], [4.16, 0.07, 11.655], [3.81, 9.864, 5.925], [10.444, 7.13, 9.505], [2.247, 2.189, 11.72], [4.899, 5.051, 12.17], [6.327, 2.098, 12.402], [7.202, 4.192, 7.336], [10.064, 4.243, 5.947], [9.346, 6.148, 11.604], [3.814, 5.775, 11.257], [5.148, 2.332, 8.688], [7.341, 6.294, 5.737], [0.371, 0.977, 8.552], [7.226, 2.312, 11.135], [2.084, 0.149, 10.287], [2.702, 7.331, 5.413], [9.688, 4.899, 7.399], [8.979, 2.593, 8.372], [5.714, 4.137, 5.32], [0.465, 8.303, 11.834], [3.266, 7.173, 11.838], [8.428, 4.954, 9.61], [9.943, 1.676, 7.421], [6.04, 8.936, 12.608], [5.21, 1.019, 7.702], [8.466, 1.134, 10.856], [9.935, 1.063, 23.451], [1.007, 5.601, 17.489], [0.089, 2.617, 18.637], [1.186, 3.456, 21.435], [2.938, 4.874, 21.917], [1.186, 2.211, 23.023], [8.192, 7.456, 23.026], [9.931, 4.236, 17.612], [6.438, 4.875, 21.916], [9.735, 0.974, 17.558], [6.226, 2.175, 15.776], [6.757, 3.866, 16.903], [1.328, 0.501, 17.87], [1.29, 9.101, 18.865], [5.711, 7.596, 18.683], [8.197, 8.705, 21.444], [4.922, 4.292, 17.72], [1.188, 5.984, 21.636], [9.939, 10.12, 21.929], [1.189, 8.705, 21.443], [1.464, 1.574, 19.615], [8.587, 2.661, 17.017], [9.942, 8.752, 23.406], [2.937, 8.754, 23.399], [8.187, 2.209, 23.021], [2.936, 3.506, 23.392], [3.192, 2.294, 19.158], [6.346, 0.59, 17.003], [9.936, 3.505, 23.397], [4.687, 0.735, 21.632], [10.327, 10.458, 19.659], [6.058, 4.921, 19.801], [6.25, 10.146, 19.802], [2.834, 10.209, 19.836], [4.438, 6.045, 18.83], [2.114, 6.724, 16.024], [4.689, 5.988, 21.628], [6.535, 4.706, 15.136], [6.435, 3.505, 23.387], [2.829, 7.596, 19.252], [2.935, 10.122, 21.925], [2.084, 8.042, 13.253], [2.942, 6.311, 23.445], [6.273, 2.109, 18.385], [8.189, 0.732, 21.637], [10.049, 5.028, 19.692], [10.24, 0.646, 15.72], [2.968, 4.985, 19.804], [2.937, 1.065, 23.448], [8.205, 5.239, 17.474], [1.185, 0.733, 21.638], [4.685, 3.462, 21.433], [6.437, 10.123, 21.925], [4.694, 9.988, 17.384], [6.439, 6.312, 23.444], [6.166, 10.136, 15.05], [8.193, 3.456, 21.435], [8.19, 5.985, 21.633], [4.682, 9.236, 19.291], [4.934, 3.112, 19.378], [4.686, 2.211, 23.017], [4.69, 7.458, 23.023], [9.938, 6.31, 23.449], [9.939, 4.871, 21.921], [8.127, 10.25, 17.281], [1.189, 7.457, 23.027], [0.787, 7.177, 14.461], [6.44, 8.754, 23.397], [1.321, 8.478, 16.927], [4.688, 8.71, 21.441], [6.435, 1.065, 23.445], [1.205, 6.118, 19.418], [6.98, 6.039, 13.068], [2.481, 4.996, 14.952], [4.72, 3.285, 14.065], [1.743, 9.921, 13.557], [9.715, 8.784, 15.407], [8.693, 8.79, 10.823], [0.087, 0.203, 12.24], [5.422, 7.88, 16.035], [7.49, 7.995, 14.553], [3.818, 6.483, 17.027], [3.334, 7.926, 14.82], [2.439, 0.161, 15.745], [8.546, 2.246, 14.406], [8.102, 7.011, 19.371], [10.467, 7.662, 19.208], [2.5, 2.407, 14.849]]}, "run_times": ["melt and quench of 2 cells with the learned potential PET-MAD, 64 runs (160 atoms): 2,636 to 7,212 s each on 4 vCPUs (AMD EPYC, Intel Xeon).", "r²SCAN relaxation, 127 runs (160 atoms): 93 to 1,221 s each on 16 vCPUs (AMD EPYC, Intel Xeon).", "HSE06 single point, 4 runs (160 atoms): 686 to 1,504 s each on 16 vCPUs (AMD EPYC, Intel Xeon)."]}